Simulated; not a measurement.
{"formula": "YCoNi2Ga4", "space_group": "R-3m", "property": "relaxed structure and formation energy", "method": {"name": "r²SCAN", "program": "dft", "known_error": "On magnetic metals in our tests, it missed measured formation enthalpies by 0.08 eV per atom and volumes by 2% on average. Its competing phases and elements may have used any of our builds. Put on one zero, their energies agreed within 0.13 meV per atom in nine of ten, but about one magnetic run in fifty ended in another state."}, "notes": ["A learned potential took the relaxation's first steps, and DFT finished it. No distortion of lower symmetry was looked for, except any that an order of spins or orbitals brings, so the crystal may be unstable against one.", "The hull is built from a list of measured and predicted phases of these elements, in the same method. Most of those were relaxed by a learned potential and then loosely by DFT, which in a few left the potential's cell as it was.", "In our tests the cohesive energies of 22 transition metals missed by 0.4 eV per atom on average, and a compound carries its elements' errors in proportion.", "The states at the Fermi level are averaged over about 0.1 eV.", "A label such as Ga1 counts that element's sites, in the structure's order.", "Our list of phases has no other structure of this formula, so none was compared.", "r²SCAN puts the magnetic metals Cr, Fe and Co too low in energy beside many of their compounds, so one that has been made can seem unstable, most of all where that element is among its competing phases. In our tests, the formation energies of CoSb, Co₂P, Zr₂Co, HfCo₂, FeGe, FeSi and Cr₃Si lay about 0.1 to 0.2 eV per atom above measured ones, but those of Pt's alloys with Cr or Fe (CrPt₃, FePt, FePt₃ and Fe₃Pt) lay about as far below.", "r²SCAN can give a metal moments that are too large, or that the real one lacks, and can choose the wrong order."], "caution": "Some of these results are doubtful; see the notes after them.", "values": {"formation_energy_eV_per_atom": -0.454, "energy_above_hull_meV_per_atom": 59, "cohesive_energy_eV_per_atom": 4.14, "band_gap_eV": 0.0, "states_at_fermi_level_per_eV_per_atom": 0.42, "unenhanced_sommerfeld_coefficient_mJ_per_K2_per_mol_of_atoms": 1.0, "density_g_per_cm3": 7.51, "volume_Å3_per_atom": 15.05, "magnetic_order": "antiferromagnetic", "kind_of_order_is_decided_in_this_method": true, "net_moment_μB_per_formula_unit": 0.0, "dimensions_of_bonding": 3, "is_polar": false, "nearest_neighbours_Å": {"Co–Ga": 2.45, "Ni–Ga": 2.46, "Y–Ga": 2.96}, "neighbours": {"Y": "6 Ga at 2.96 Å", "Co": "8 Ga (2 at 2.45 and 6 at 2.49 Å) and 6 Ni at 2.87 Å", "Ni": "7 Ga (6 at 2.46 and 1 at 2.55 Å) and 3 Co at 2.87 Å", "Ga1": "4 Ni (3 at 2.46 and 1 at 2.55 Å), 3 Co at 2.49 Å and 6 Ga (3 at 2.81 and 3 at 2.92 Å)", "Ga2": "1 Co at 2.45 Å, 3 Ni at 2.46 Å, 3 Ga at 2.81 Å and 3 Y at 2.96 Å"}, "shortest_distances_of_other_pairs_Å": {"Y–Ni": 3.49}, "lowest_mixture_of_other_formulas": [{"formula": "YNiGa2", "space_group": "Cmmm", "share_of_atoms": 0.455, "formation_energy_eV_per_atom": -0.708, "structure_is_by_analogy": true}, {"formula": "Ni2Ga3", "space_group": "P-3m1", "share_of_atoms": 0.341, "formation_energy_eV_per_atom": -0.426, "structure_is_from": "the Materials Project"}, {"formula": "YCo6Ga6", "space_group": "Immm", "share_of_atoms": 0.148, "formation_energy_eV_per_atom": -0.31, "structure_is_from": "the Materials Project"}, {"formula": "Co", "share_of_atoms": 0.057}], "energy_above_that_mixture_meV_per_atom": 59}, "structure": {"cell": {"a": 4.034, "c": 25.63}, "sites": [["Y", "3a", 0, 0, 0], ["Co", "3b", 0, 0, 0.5], ["Ni", "6c", 0, 0, 0.2319], ["Ga", "6c", 0, 0, 0.1323], ["Ga", "6c", 0, 0, 0.4045]], "relaxed_in": "r²SCAN", "before_relaxation": {"source": "a calculated one from the Alexandria database", "space_group": "R-3m", "cell": {"a": 4.065, "c": 25.839}, "sites": [["Y", "3a", 0, 0, 0], ["Co", "3b", 0, 0, 0.5], ["Ni", "6c", 0, 0, 0.2316], ["Ga", "6c", 0, 0, 0.1331], ["Ga", "6c", 0, 0, 0.4037]]}}, "notes_on_the_results": {"notes": ["The formation energy is relative to hcp Y (ferromagnetic in r²SCAN, unlike the real metal; the moments lower that metal by about 40 meV per Y atom), ferromagnetic fcc Co (lower in r²SCAN than its usual form), ferromagnetic fcc Ni and α-Ga.", "The YNiGa₂ in the mixture lies 14 meV per atom below a measured form, which is in space group Cmcm (COD 1523101).", "In its magnetic order, a distortion strains the crystal by up to 0.2%, which is averaged out in the structure that is given."]}, "run_times": {"relaxation_and_ground_state": ["The learned potential PET-OMat, first guess at the structure, which DFT may not use (8 atoms): 10 s on 4 vCPUs (AMD EPYC).", "r²SCAN single point, 5 runs (8 atoms): from 8 s (338 k-points, light settings) to 16 s (392 k-points, spin-polarised, light settings) on 4 vCPUs (AMD EPYC), summing to 65 s.", "r²SCAN single point, 7 runs (spin-polarised): from 11 s (16 atoms, 169 k-points, light settings) to 50 s (16 atoms, 400 k-points) on 16 vCPUs (AMD EPYC), summing to 2.8 min.", "r²SCAN relaxation, 2 runs (spin-polarised, 5 steps): 13 s (8 atoms, 392 k-points) and 39 s (16 atoms, 200 k-points) on 16 vCPUs (AMD EPYC).", "r²SCAN single point with band energies (16 atoms, 400 k-points, bands at 264 k-points, spin-polarised): 79 s on 16 vCPUs (AMD EPYC).", "Together these used 85 vCPU-minutes."]}}